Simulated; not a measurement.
{"formula": "C5H12Cl2N4OZn", "space_group": "P-1", "property": "relaxed structure and formation energy", "method": {"name": "r²SCAN+rVV10", "program": "dft", "known_error": "On molecular and organic crystals with hydrogen in our tests, none with a Hubbard U, it put 14 formation energies 0.1 eV per atom below their measured enthalpies, and made volumes 5% too small, on average. Its competing phases and elements may have used any of our builds. Put on one zero, their energies agreed within 0.13 meV per atom in nine of ten, but about one magnetic run in fifty ended in another state."}, "notes": ["The hull is built from a list of measured and predicted phases of these elements, in the same method. Most of those were relaxed by a learned potential and then loosely by DFT, which in a few left the potential's cell as it was.", "The formation energy leaves out zero-point energy, which matters with so much hydrogen, and in our tests those of compounds rich in N–H bonds lay 0.06 to 0.19 eV per atom below their measured enthalpies.", "The cohesive energy is relative to free atoms, and not to free molecules.", "An organic compound can lie far above the hull and still keep, since its bonds change only over high barriers.", "The groups are judged by their atoms' distances, and leave out bonds to metals.", "A label such as C1 counts that element's sites, in the structure's order.", "The formation energy is relative to hcp Zn, graphite, O₂ molecules, N₂ molecules, H₂ molecules and Cl₂ molecules.", "Our list of phases has no other structure of this formula, so none was compared.", "In a crystal of molecules, the gap in r²SCAN+rVV10 was typically 35 to 45% narrower than by G₀W₀ in our tests."], "values": {"formation_energy_eV_per_atom": -0.355, "energy_above_hull_meV_per_atom": 205, "cohesive_energy_eV_per_atom": 4.07, "band_gap_eV": 4.72, "gap_is_direct": false, "least_direct_gap_eV": 4.8, "density_g_per_cm3": 1.83, "volume_Å3_per_atom": 10.18, "magnetic_order": "none", "covalent_groups_of_non_metals_per_formula_unit": {"C5H12N4O": 1}, "dimensions_of_bonding": 0, "is_polar": false, "nearest_neighbours_Å": {"N–H": 1.01, "C–H": 1.09, "C–N": 1.3, "C–O": 1.35, "Zn–N": 1.96, "Zn–Cl": 2.2}, "neighbours": {"Zn": "2 N at 1.96 and 2.04 Å and 2 Cl at 2.20 and 2.28 Å [ZnN₂Cl₂, with angles of 80 to 126°]", "C1 and C5": "3 H at 1.09 Å and 1 N at 1.45 to 1.46 Å", "C2": "2 N at 1.30 and 1.34 Å and 1 O at 1.35 Å", "C3": "3 H at 1.09 Å and 1 C at 1.49 Å", "C4": "2 N at 1.31 and 1.32 Å (125° apart) and 1 C at 1.49 Å", "O": "1 C at 1.35 Å and 1 N at 1.43 Å (C–O–N 113°)", "N1": "1 H at 1.02 Å, 1 C at 1.30 Å and 1 Zn at 1.96 Å (C–N–Zn 115°)", "N2": "1 C at 1.31 Å, 1 O at 1.43 Å (C–N–O 110°) and 1 Zn at 2.04 Å", "N3": "3 C (1 at 1.34, 1 at 1.45 and 1 at 1.46 Å)", "N4": "2 H at 1.01 and 1.02 Å (117° apart) and 1 C at 1.32 Å", "H1, H3, H4, H5, H6, H7, H8, H9 and H12": "1 C at 1.09 Å", "H2, H10 and H11": "1 N at 1.01 to 1.02 Å, facing 1 Cl at 2.28 to 2.43 Å (N–H···Cl 143 to 170°)", "Cl1 and Cl2": "1 Zn at 2.20 to 2.28 Å"}, "lowest_mixture_of_other_formulas": [{"formula": "NH4CH2O2N", "space_group": "Ibam", "share_of_atoms": 0.22, "formation_energy_eV_per_atom": -0.731, "structure_is_from": "the Materials Project"}, {"formula": "Zn(NH3)2Cl2", "space_group": "Ima2", "share_of_atoms": 0.22, "formation_energy_eV_per_atom": -0.771, "structure_is_by_analogy": true}, {"formula": "Zn2(NH3)2(NH2)3Cl", "space_group": "P2_12_12", "share_of_atoms": 0.2, "formation_energy_eV_per_atom": -0.512, "structure_is_from": "OQMD"}, {"formula": "NH4Cl", "space_group": "P-43m", "share_of_atoms": 0.18, "formation_energy_eV_per_atom": -0.706, "structure_is_from": "the Materials Project"}, {"formula": "C", "share_of_atoms": 0.18}], "energy_above_that_mixture_meV_per_atom": 205}, "measured": ["Measured at 100 K: a = 7.878 Å, b = 7.895 Å, c = 9.160 Å, α = 101.17°, β = 93.97° and γ = 91.68° (Bolotin et al., Inorganic Chemistry, 2014; COD 4341086). The relaxed volume is 8.6% smaller. In the measured cell, the relaxed fractional coordinates put every atom but H within 0.18 Å of its measured place, and every H within 0.36 Å. A measured place of H is often rough, above all where it was found with X-rays, which hardly see H and put it too near the atom that it is bonded to.", "Measured: volume 11.14 Å³/atom (100 K, diffraction)."], "structure": {"cell": {"a": 7.413, "b": 7.856, "c": 8.944, "alpha": 101.71, "beta": 93.62, "gamma": 89.65}, "sites": [["Zn", "2i", 0.189, 0.2515, 0.1211], ["C", "2i", 0.2487, 0.1033, 0.5827], ["C", "2i", 0.2431, 0.2955, 0.8283], ["C", "2i", 0.2263, 0.6939, 0.2963], ["C", "2i", 0.2659, 0.6464, 0.1315], ["C", "2i", 0.3036, 0.4192, 0.6059], ["O", "2i", 0.2762, 0.4599, 0.9064], ["N", "2i", 0.1834, 0.1795, 0.8978], ["N", "2i", 0.231, 0.4855, 0.0626], ["N", "2i", 0.2831, 0.2728, 0.6814], ["N", "2i", 0.3317, 0.7668, 0.0654], ["H", "2i", 0.1044, 0.082, 0.5515], ["H", "2i", 0.1574, 0.0597, 0.8322], ["H", "2i", 0.1428, 0.8103, 0.3144], ["H", "2i", 0.1555, 0.5886, 0.3311], ["H", "2i", 0.1721, 0.4618, 0.5653], ["H", "2i", 0.3177, 0.0996, 0.4782], ["H", "2i", 0.3005, 0.0004, 0.6385], ["H", "2i", 0.3706, 0.5283, 0.6831], ["H", "2i", 0.3519, 0.7233, 0.3675], ["H", "2i", 0.3608, 0.888, 0.1272], ["H", "2i", 0.3589, 0.7425, 0.9537], ["H", "2i", 0.384, 0.3754, 0.5075], ["Cl", "2i", 0.0314, 0.7768, 0.7327], ["Cl", "2i", 0.4527, 0.1668, 0.2286]], "relaxed_in": "r²SCAN+rVV10", "before_relaxation": {"source": "a measured one from the Crystallography Open Database", "space_group": "P-1", "cell": {"a": 7.878, "b": 7.895, "c": 9.16, "alpha": 101.17, "beta": 93.97, "gamma": 91.68}, "sites": [["Zn", "2i", 0.1991, 0.2499, 0.1228], ["C", "2i", 0.2388, 0.1049, 0.593], ["C", "2i", 0.2421, 0.294, 0.8323], ["C", "2i", 0.2421, 0.6955, 0.2835], ["C", "2i", 0.2773, 0.6448, 0.124], ["C", "2i", 0.3005, 0.4187, 0.6156], ["O", "2i", 0.2815, 0.4569, 0.9069], ["N", "2i", 0.1922, 0.178, 0.9042], ["N", "2i", 0.2436, 0.4843, 0.061], ["N", "2i", 0.2652, 0.2742, 0.6878], ["N", "2i", 0.3394, 0.7641, 0.0569], ["H", "2i", 0.1192, 0.0738, 0.5791], ["H", "2i", 0.1581, 0.0755, 0.8591], ["H", "2i", 0.1619, 0.7855, 0.2944], ["H", "2i", 0.1955, 0.5972, 0.3169], ["H", "2i", 0.197, 0.4489, 0.5669], ["H", "2i", 0.2823, 0.1068, 0.4979], ["H", "2i", 0.2975, 0.0216, 0.639], ["H", "2i", 0.3457, 0.5161, 0.6891], ["H", "2i", 0.3461, 0.7365, 0.3423], ["H", "2i", 0.3588, 0.8683, 0.1056], ["H", "2i", 0.3605, 0.7377, 0.9646], ["H", "2i", 0.382, 0.3866, 0.543], ["Cl", "2i", 0.0217, 0.7718, 0.7454], ["Cl", "2i", 0.4392, 0.168, 0.2371]]}}, "notes_on_the_results": {"notes": ["DFT reaches this structure both by itself and after a learned potential has taken the relaxation's first steps. No distortion of lower symmetry was looked for, except any that an order of spins or orbitals brings, so the crystal may be unstable against one.", "Its volume ends 9% smaller than in the measured structure from which it began. The calculation leaves out thermal and zero-point expansion.", "The strongest bonds, judged by their lengths, form separate ZnC₅ON₄H₁₂Cl₂ groups, and the shortest contact between those is H–H at 2.07 Å. Between atoms other than H it is N–Cl at 3.29 Å.", "The relaxed crystal is itself among the listed phases, and the Materials Project or the COD lists a sample in its space group.", "No moments survive from a start with parallel spins.", "The band gap is indirect, from the zone-boundary point k = (0, 0, 0.5) to a point near k = (−0.33, 0.33, 0.08). The least direct gap lies at a point near k = (−0.5, 0.23, 0.12). Here k is in the reciprocal axes of the conventional cell."]}, "run_times": {"relaxation_and_ground_state": ["The learned potential PET-MAD, first guess at the structure, which DFT may not use (50 atoms): 33 s on 4 vCPUs (Intel Xeon).", "r²SCAN+rVV10 single point, 2 runs (50 atoms, spin-polarised): 10 s (18 k-points) and 15 s (16 k-points) on 16 vCPUs (AMD EPYC).", "r²SCAN+rVV10 relaxation, 5 runs (50 atoms): from 9 s (18 k-points, 2 steps) to 42 s (16 k-points, 18 steps) on 16 vCPUs (AMD EPYC), summing to 1.9 min.", "r²SCAN+rVV10 single point with band energies, 2 runs (50 atoms, 18 k-points): 9 s (bands at 45 k-points) and 34 s (bands at 107 k-points) on 16 vCPUs.", "Together these used 50 vCPU-minutes."]}}